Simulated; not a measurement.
{"subject": "Diffusion of Re along the Σ17 (530)[001] symmetric tilt boundary of Mo (bcc)", "series": ["Solutes and the host's own atoms diffusing along the Σ17 (530)[001] symmetric tilt boundary of Mo (bcc), in which the moving element changes", "Diffusion of Re along grain boundaries of Mo (bcc), in which the boundary changes", "Diffusion of Re along the Σ17 (530)[001] symmetric tilt boundary of metals, in which the host changes"], "method": "Plane-wave PAW r²SCAN, at a cutoff of 450 eV, with no spin–orbit coupling, zero-point energy, tunnelling or entropy. The periodic cell has 144 sites and one defect, 9.5 Å from its images. Its size is fixed, as are the atoms at its second boundary, 13.2 Å away. The perfect crystal's cell has 128 sites, and meshes that are about as dense. A learned potential proposed the defect's forms and the hops between them, some of several atoms at once, within about 4.5 Å of the boundary. An optimiser of ours then relaxed on r²SCAN's forces the forms that might be lowest, and the forms and saddles of the lowest routes, aiming at 0.03 eV/Å, on 4 k-points and with a Gaussian smearing of 0.25 eV. Those runs had no spin. It passed by those of the host's hops that the potential, corrected by the case's DFT results, put about 0.3 eV or more under their route's top. For some lesser hop it found only a path that stays under the route's top, and no saddle. Hops in which atoms pass from site to site in a ring round the cell were left out. Each relaxed hop was traced from end to end, in steps that move no atom by more than about 1 Å, so a short one may have no points but its ends and its top. No frequencies were calculated. Each energy is a single point on 25 k-points, with a search for lower electronic states, extrapolated from a smearing of 0.15 eV. There the program solves a few k-points and interpolates to the rest, and the search's trials take a coarser mesh. The other methods are such single points on r²SCAN's deciding structures, on 25 k-points, scaled to their own volume of Mo: PBEsol (330 eV, lengths × 0.9932) and RPBE (330 eV, lengths × 1.008). Lengths, charges and moments are r²SCAN's. A route is a chain of hops that carries Re on without end, at least partly along the named direction, and its migration barrier is its highest point over that defect's lowest form. A guest and its vacancy or extra atom travel together, within about half the cell's width, so routes on which they part are left out. Each activation energy counts from the lowest state in its own cell, so where the boundary binds the mover it can have a higher one than the crystal and still carry more. An activation energy adds the cost of forming that defect from the lowest state of Re in the same cell, with the host's atoms taken from or given to the perfect crystal.", "known_errors": "In random cases without a gap, a second search, twice as hard and on another potential, changed the easiest direction's value by 0.03 eV on average (2% of the mean value), and by over 0.1 eV in 4 of 32, and the other direction's by 0.02 eV on average (1% of the mean value), and by over 0.1 eV in 3 of 32. In tests, mostly of metals' grain boundaries, a new search in a cell of about twice the area changed the easiest direction's value by 0.15 eV on average (8% of the mean value), and by over 0.1 eV in 7 of 12, and the other direction's by 0.13 eV on average (6% of the mean value), and by over 0.1 eV in 3 of 11. One ordered boundary or interface at 0 K isn't a real one, which is more disordered and has many routes.", "lab_check": "This sort missed its lab check, of activation energies in metals. Differences between guests in one metal were off by 0.41 eV, or 148% of their measured size. Differences between metals' self-diffusion were off by 0.50 eV, or 54% of their measured size. Most guests' measurements are of the triple product, which includes segregation, and were compared with the route's top over the guest in the perfect crystal. The median of three of our higher-energy boundaries stood for a polycrystal. Each was taken in its easiest direction, though a real polycrystal needs the harder ones too.", "clean_boundary": {"method": "r²SCAN", "crystal": "bcc", "sigma": 17, "disorientation_deg": 28.07, "energy_J_m2": 2.053, "excess_volume_A": 0.22, "work_of_separation_J_m2": 4.55, "roomiest_hole_radius_A": 2.0, "roomiest_hole_radius_in_the_bulk_A": 1.76, "repeat_in_coincidence_cells": 1, "found_by": "A search of 2,924 trials on interatomic potentials, ranked by the learned PET-MAD, varied the grains' slide, the boundary's number of atoms and its repeat, at the crystal's composition. r²SCAN relaxed the lowest candidates, and this is the lowest of those that ended soundly, or the simplest that ties with it."}, "doubts": ["Some of these results are doubtful; see the notes after them."], "in_the_perfect_crystal": [{"defect": "Re on a site", "searched": {"PET-MAD": {"starts": 5, "forms": 1}, "r²SCAN": {"forms": 1}}, "forms": [{"form": "A", "Re": {"neighbours_A": {"Mo": [2.72, 2.72, 2.72, 2.72, 2.72, 2.73, 2.73, 2.73, 3.14, 3.14, 3.14, 3.14, 3.14, 3.14]}, "next_atom_beyond_those_A": 4.45, "Voronoi_volume_A3": 15.6, "from_the_nearest_Mo_site_A": 0.0, "Bader_charge_e": -0.83}, "over_the_lowest_form_eV": {"r²SCAN": 0.0}}], "lowest_form_over_the_lowest_state_of_Re_here_eV": {"r²SCAN": 0.0, "PBEsol": 0.0, "RPBE": 0.0}}, {"defect": "Re in place of Mo, with one Mo vacancy", "searched": {"PET-MAD": {"starts": 25, "forms": 7, "paths": 17}, "r²SCAN": {"forms": 2, "paths": 1}}, "forms": [{"form": "A", "Re": {"neighbours_A": {"Mo": [2.69, 2.69, 2.69, 2.69, 2.75, 2.75, 2.75, 2.75, 3.14, 3.14, 3.14, 3.14, 3.18]}, "next_atom_beyond_those_A": 4.4, "Voronoi_volume_A3": 15.8, "from_the_nearest_Mo_site_A": 0.04, "Bader_charge_e": -0.88}, "emptiest_Mo_site_before_it_was_emptied": {"neighbours_A": {"Mo": [2.73, 2.73, 2.73, 2.73, 2.73, 2.73, 2.73, 2.73, 3.15, 3.15, 3.15, 3.15, 3.15, 3.15]}, "next_atom_beyond_those_A": 4.46, "Voronoi_volume_A3": 15.6}, "nearest_atom_to_that_site_now_A": 2.7, "Re_to_that_A": 3.11, "over_the_lowest_form_eV": {"r²SCAN": 0.0}}, {"form": "B", "Re": {"neighbours_A": {"Mo": [2.69, 2.7, 2.7, 2.7, 2.72, 2.72, 2.72, 3.13, 3.13, 3.13, 3.14, 3.14, 3.14]}, "next_atom_beyond_those_A": 4.44, "Voronoi_volume_A3": 16.9, "from_the_nearest_Mo_site_A": 0.01, "Bader_charge_e": -0.75}, "emptiest_Mo_site_before_it_was_emptied": {"neighbours_A": {"Mo": [2.73, 2.73, 2.73, 2.73, 2.73, 2.73, 2.73, 2.73, 3.15, 3.15, 3.15, 3.15, 3.15, 3.15]}, "next_atom_beyond_those_A": 4.46, "Voronoi_volume_A3": 15.6}, "nearest_atom_to_that_site_now_A": 2.7, "Re_to_that_A": 2.74, "over_the_lowest_form_eV": {"r²SCAN": 0.05}}], "lowest_form_over_the_lowest_state_of_Re_here_eV": {"r²SCAN": 2.89, "PBEsol": 2.83, "RPBE": 2.6}, "main_hops": [{"hop": 1, "between_forms": ["B", "B"], "atoms_that_move_A": [["Re", 2.75]], "Re_at_the_top": {"neighbours_A": {"Mo": [2.65, 2.65, 2.65, 2.65, 2.65, 2.65]}, "next_atom_beyond_those_A": 3.36, "Voronoi_volume_A3": 19.1, "Bader_charge_e": -0.56}, "top_over_its_two_ends_eV": {"r²SCAN": [1.63, 1.63]}, "top_over_the_lowest_form_eV": {"r²SCAN": 1.68}}], "lowest_route_in_any_direction": {"hops_in_a_repeat": 5, "repeat_A": 2.74, "highest_hop": 1, "migration_barrier_eV": {"r²SCAN": 1.68, "PBEsol": 1.49, "RPBE": 1.44}}}, {"defect": "Re as an interstitial, or on a site beside an interstitial Mo atom", "not_calculated": "The learned potential put this defect's forms, and any routes that it found, over 1 eV above another's."}], "at_the_boundary": [{"defect": "Re on a site", "searched": {"PET-MAD": {"starts": 24, "forms": 8}, "r²SCAN": {"forms": 4}}, "forms": [{"form": "A", "Re": {"height_A": 0.54, "neighbours_A": {"Mo": [2.47, 2.51, 2.66, 2.67, 2.75, 2.84, 2.87, 2.98, 3.04, 3.13, 3.16, 3.16]}, "next_atom_beyond_those_A": 3.67, "Voronoi_volume_A3": 15.7, "from_the_nearest_Mo_site_A": 0.07, "Bader_charge_e": -0.8}, "over_the_lowest_form_eV": {"r²SCAN": 0.0}}, {"form": "B", "Re": {"height_A": 1.63, "neighbours_A": {"Mo": [2.46, 2.56, 2.62, 2.69, 2.69, 2.7, 2.89, 3.01, 3.04]}, "next_atom_beyond_those_A": 3.14, "Voronoi_volume_A3": 15.3, "from_the_nearest_Mo_site_A": 0.04, "Bader_charge_e": -0.81}, "over_the_lowest_form_eV": {"r²SCAN": 0.07}}], "lowest_form_over_the_lowest_state_of_Re_here_eV": {"r²SCAN": 0.0, "PBEsol": 0.0, "RPBE": 0.0}}, {"defect": "Re in place of Mo, with one Mo vacancy", "searched": {"PET-MAD": {"starts": 284, "forms": 269, "paths": 733}, "r²SCAN": {"forms": 43, "paths": 29, "further_tops_looked_at": 19}}, "forms": [{"form": "A", "Re": {"height_A": 0.53, "neighbours_A": {"Mo": [2.43, 2.47, 2.65, 2.66, 2.73, 2.83, 2.9, 2.98, 3.0, 3.02, 3.1]}, "next_atom_beyond_those_A": 3.77, "Voronoi_volume_A3": 15.5, "from_the_nearest_Mo_site_A": 0.17, "Bader_charge_e": -0.86}, "emptiest_Mo_site_before_it_was_emptied": {"height_A": 0.52, "neighbours_A": {"Mo": [2.45, 2.52, 2.68, 2.74, 2.75, 2.79, 2.9, 2.99, 3.07, 3.15, 3.15, 3.2]}, "next_atom_beyond_those_A": 3.53, "Voronoi_volume_A3": 15.9}, "nearest_atom_to_that_site_now_A": 2.08, "Re_to_that_A": 3.27, "over_the_lowest_form_eV": {"r²SCAN": 0.0}}, {"form": "B", "Re": {"height_A": 2.65, "neighbours_A": {"Mo": [2.46, 2.58, 2.61, 2.67, 2.68, 2.71, 2.95, 3.03, 3.06, 3.08, 3.15, 3.23]}, "next_atom_beyond_those_A": 4.03, "Voronoi_volume_A3": 15.9, "from_the_nearest_Mo_site_A": 0.13, "Bader_charge_e": -0.78}, "emptiest_Mo_site_before_it_was_emptied": {"height_A": 0.52, "neighbours_A": {"Mo": [2.45, 2.52, 2.68, 2.74, 2.75, 2.79, 2.9, 2.99, 3.07, 3.15, 3.15, 3.2]}, "next_atom_beyond_those_A": 3.53, "Voronoi_volume_A3": 15.9}, "nearest_atom_to_that_site_now_A": 2.1, "Re_to_that_A": 2.8, "over_the_lowest_form_eV": {"r²SCAN": 0.31}}, {"form": "C", "Re": {"height_A": 2.59, "neighbours_A": {"Mo": [2.53, 2.64, 2.68, 2.7, 2.72, 2.72, 2.76, 2.83, 3.08, 3.09, 3.13, 3.16, 3.31]}, "next_atom_beyond_those_A": 3.89, "Voronoi_volume_A3": 15.4, "from_the_nearest_Mo_site_A": 0.04, "Bader_charge_e": -0.81}, "emptiest_Mo_site_before_it_was_emptied": {"height_A": 0.52, "neighbours_A": {"Mo": [2.45, 2.52, 2.68, 2.74, 2.75, 2.79, 2.9, 2.99, 3.07, 3.15, 3.15, 3.2]}, "next_atom_beyond_those_A": 3.53, "Voronoi_volume_A3": 15.9}, "nearest_atom_to_that_site_now_A": 2.06, "Re_to_that_A": 5.97, "over_the_lowest_form_eV": {"r²SCAN": 0.33}}, {"form": "D", "Re": {"height_A": 1.39, "neighbours_A": {"Mo": [2.45, 2.56, 2.59, 2.65, 2.7, 2.75]}, "next_atom_beyond_those_A": 3.17, "Voronoi_volume_A3": 17.6, "from_the_nearest_Mo_site_A": 1.37, "Bader_charge_e": -0.66}, "emptiest_Mo_site_before_it_was_emptied": {"height_A": 2.58, "neighbours_A": {"Mo": [2.52, 2.64, 2.65, 2.73, 2.73, 2.75, 2.75, 2.85, 3.11, 3.12, 3.15, 3.15, 3.29]}, "next_atom_beyond_those_A": 3.8, "Voronoi_volume_A3": 15.5}, "nearest_atom_to_that_site_now_A": 1.41, "Re_to_that_A": 1.41, "over_the_lowest_form_eV": {"r²SCAN": 1.55}}, {"form": "E", "Re": {"height_A": 2.64, "neighbours_A": {"Mo": [2.51, 2.61, 2.62, 2.68, 2.7, 2.72, 2.82, 2.92, 3.05, 3.08, 3.14, 3.16]}, "next_atom_beyond_those_A": 3.38, "Voronoi_volume_A3": 15.3, "from_the_nearest_Mo_site_A": 0.11, "Bader_charge_e": -0.8}, "emptiest_Mo_site_before_it_was_emptied": {"height_A": 0.65, "neighbours_A": {"Mo": [2.68, 2.68, 2.74, 2.77, 2.79, 2.87, 3.04, 3.15, 3.15, 3.17, 3.25, 3.28, 3.29]}, "next_atom_beyond_those_A": 3.44, "Voronoi_volume_A3": 17.6}, "nearest_atom_to_that_site_now_A": 2.47, "Re_to_that_A": 4.63, "over_the_lowest_form_eV": {"r²SCAN": 1.63}}], "lowest_form_over_the_lowest_state_of_Re_here_eV": {"r²SCAN": 1.27, "PBEsol": 1.36, "RPBE": 1.2}, "main_hops": [{"hop": 1, "between_forms": ["one that isn't listed", "one that isn't listed"], "atoms_that_move_A": [["Mo", 2.44]], "Mo_at_the_top": {"height_A": 0.55, "neighbours_A": {"Re": [2.51], "Mo": [2.57, 2.62, 2.83, 2.84, 2.89, 2.9, 3.09]}, "next_atom_beyond_those_A": 3.19, "Voronoi_volume_A3": 19.1, "Bader_charge_e": 0.09}, "top_over_the_lowest_form_eV": {"r²SCAN": 1.69}}, {"hop": 2, "between_forms": ["D", "B"], "atoms_that_move_A": [["Re", 1.48]], "Re_at_the_top": {"height_A": 1.83, "neighbours_A": {"Mo": [2.45, 2.52, 2.63, 2.64, 2.88, 3.02, 3.03]}, "next_atom_beyond_those_A": 3.17, "Voronoi_volume_A3": 17.8, "Bader_charge_e": -0.61}, "top_over_its_two_ends_eV": {"r²SCAN": [0.19, 1.43]}, "top_over_the_lowest_form_eV": {"r²SCAN": 1.74}}, {"hop": 3, "between_forms": ["E", "one that isn't listed"], "atoms_that_move_A": [["Mo", 2.63]], "Mo_at_the_top": {"height_A": 0.55, "neighbours_A": {"Mo": [2.51, 2.55, 2.62, 2.84, 2.88, 2.89, 2.9, 3.1]}, "next_atom_beyond_those_A": 3.18, "Voronoi_volume_A3": 19.2, "Bader_charge_e": -0.01}, "top_over_the_lowest_form_eV": {"r²SCAN": 1.84}}, {"hop": 4, "between_forms": ["C", "E"], "atoms_that_move_A": [["Mo", 2.59]], "Mo_at_the_top": {"height_A": 0.61, "neighbours_A": {"Mo": [2.47, 2.64, 2.68, 2.69, 2.76, 2.83, 3.01]}, "next_atom_beyond_those_A": 3.29, "Voronoi_volume_A3": 19.3, "Bader_charge_e": 0.0}, "top_over_its_two_ends_eV": {"r²SCAN": [1.53, 0.23]}, "top_over_the_lowest_form_eV": {"r²SCAN": 1.86}}], "lowest_route_along_[001]": {"hops_in_a_repeat": 14, "repeat_A": {"[001]": 3.15, "[3-50]": 0.0}, "highest_hop": 2, "migration_barrier_eV": {"r²SCAN": 1.74, "PBEsol": 1.65, "RPBE": 1.52}}, "lowest_route_along_[3-50]": {"hops_in_a_repeat": 56, "repeat_A": {"[001]": 4.73, "[3-50]": 9.19}, "highest_hop": 4, "migration_barrier_eV": {"r²SCAN": 1.86, "PBEsol": 1.82, "RPBE": 1.7}}}, {"defect": "Re as an interstitial, or on a site beside an interstitial Mo atom", "searched": {"PET-MAD": {"starts": 204, "forms": 37, "paths": 782}, "r²SCAN": {"forms": 16, "paths": 9, "further_tops_looked_at": 2}}, "forms": [{"form": "A", "Re": {"height_A": 0.29, "neighbours_A": {"Mo": [2.35, 2.4, 2.61, 2.65, 2.66, 2.71, 2.78, 2.78, 2.94, 3.0]}, "next_atom_beyond_those_A": 3.44, "Voronoi_volume_A3": 14.3, "from_the_nearest_Mo_site_A": 1.37, "Bader_charge_e": -0.89}, "host_atoms_well_off_their_sites": 1, "over_the_lowest_form_eV": {"r²SCAN": 0.0}}, {"form": "B", "Re": {"height_A": 1.3, "neighbours_A": {"Mo": [2.35, 2.42, 2.6, 2.64, 2.69, 2.71, 2.89, 2.96]}, "next_atom_beyond_those_A": 2.98, "Voronoi_volume_A3": 14.8, "from_the_nearest_Mo_site_A": 1.0, "Bader_charge_e": -0.81}, "Mo_atom_farthest_off_a_site": {"height_A": 0.26, "neighbours_A": {"Re": [2.35], "Mo": [2.39, 2.6, 2.63, 2.7, 2.73, 2.83, 2.84, 2.98, 3.0]}, "next_atom_beyond_those_A": 3.37, "Voronoi_volume_A3": 14.5, "from_the_nearest_Mo_site_A": 1.36}, "Re_to_that_A": 2.35, "host_atoms_well_off_their_sites": 1, "over_the_lowest_form_eV": {"r²SCAN": 0.09}}, {"form": "C", "Re": {"height_A": 0.53, "neighbours_A": {"Mo": [2.57, 2.57, 2.63, 2.65, 2.69, 2.79, 2.81, 2.83, 3.04, 3.09, 3.17, 3.18, 3.21]}, "next_atom_beyond_those_A": 4.17, "Voronoi_volume_A3": 15.2, "from_the_nearest_Mo_site_A": 0.12, "Bader_charge_e": -0.82}, "Mo_atom_farthest_off_a_site": {"height_A": 0.26, "neighbours_A": {"Mo": [2.33, 2.4, 2.6, 2.65, 2.75, 2.8, 2.83, 2.99, 2.99], "Re": [2.69]}, "next_atom_beyond_those_A": 3.39, "Voronoi_volume_A3": 14.5, "from_the_nearest_Mo_site_A": 1.35}, "Re_to_that_A": 2.69, "host_atoms_well_off_their_sites": 2, "over_the_lowest_form_eV": {"r²SCAN": 0.11}}, {"form": "D", "Re": {"height_A": 0.27, "neighbours_A": {"Mo": [2.6, 2.61, 2.62, 2.66, 2.78, 2.82, 2.92, 2.93, 3.11, 3.12, 3.13]}, "next_atom_beyond_those_A": 3.46, "Voronoi_volume_A3": 16.8, "from_the_nearest_Mo_site_A": 0.58, "Bader_charge_e": -0.62}, "Mo_atom_farthest_off_a_site": {"height_A": 0.25, "neighbours_A": {"Mo": [2.33, 2.4, 2.63, 2.66, 2.77, 2.8, 2.84, 2.99, 3.02], "Re": [2.61]}, "next_atom_beyond_those_A": 3.4, "Voronoi_volume_A3": 14.5, "from_the_nearest_Mo_site_A": 1.38}, "Re_to_that_A": 2.61, "host_atoms_well_off_their_sites": 2, "over_the_lowest_form_eV": {"r²SCAN": 0.41}}], "lowest_form_over_the_lowest_state_of_Re_here_eV": {"r²SCAN": 1.43, "PBEsol": 1.49, "RPBE": 1.33}, "main_hops": [{"hop": 1, "between_forms": ["B", "A"], "atoms_that_move_A": [["Re", 2.15], ["Mo", 1.04], ["Mo", 0.85]], "Re_at_the_top": {"height_A": 0.42, "neighbours_A": {"Mo": [2.4, 2.41, 2.57, 2.64, 2.66, 2.71, 2.82]}, "next_atom_beyond_those_A": 3.32, "Voronoi_volume_A3": 16.3, "Bader_charge_e": -0.65}, "top_over_its_two_ends_eV": {"r²SCAN": [1.05, 1.14]}, "top_over_the_lowest_form_eV": {"r²SCAN": 1.14}}, {"hop": 2, "between_forms": ["D", "B"], "atoms_that_move_A": [["Mo", 2.84], ["Mo", 2.09], ["Re", 1.57], ["Mo", 0.82]], "Re_at_the_top": {"height_A": 1.25, "neighbours_A": {"Mo": [2.52, 2.57, 2.6, 2.65, 2.69, 2.71, 2.85, 2.88, 2.97, 3.06, 3.12, 3.12, 3.23]}, "next_atom_beyond_those_A": 3.95, "Voronoi_volume_A3": 14.9, "Bader_charge_e": -0.82}, "top_over_its_two_ends_eV": {"r²SCAN": [0.78, 1.11]}, "top_over_the_lowest_form_eV": {"r²SCAN": 1.2}}, {"hop": 3, "between_forms": ["B", "C"], "atoms_that_move_A": [["Mo", 2.49], ["Re", 2.41], ["Mo", 1.46], ["Mo", 0.96]], "Re_at_the_top": {"height_A": 0.79, "neighbours_A": {"Mo": [2.4, 2.47, 2.52, 2.63, 2.73, 2.88, 2.97]}, "next_atom_beyond_those_A": 3.12, "Voronoi_volume_A3": 16.2, "Bader_charge_e": -0.71}, "top_over_its_two_ends_eV": {"r²SCAN": [1.38, 1.36]}, "top_over_the_lowest_form_eV": {"r²SCAN": 1.47}}], "lowest_route_along_[001]": {"hops_in_a_repeat": 3, "repeat_A": {"[001]": 3.15, "[3-50]": 0.0}, "highest_hop": 2, "migration_barrier_eV": {"r²SCAN": 1.2, "PBEsol": 1.13, "RPBE": 1.1}}, "lowest_route_along_[3-50]": {"hops_in_a_repeat": 12, "repeat_A": {"[001]": 1.57, "[3-50]": 9.19}, "highest_hop": 3, "migration_barrier_eV": {"r²SCAN": 1.47, "PBEsol": 1.41, "RPBE": 1.33}}}], "result": {"in the perfect crystal": {"carried_in_r²SCAN_by": "Re in place of Mo, with one Mo vacancy", "activation_energy_eV": {"r²SCAN": 4.57, "PBEsol": 4.31, "RPBE": 4.05}}, "along [001]": {"carried_in_r²SCAN_by": "Re as an interstitial, or on a site beside an interstitial Mo atom", "activation_energy_eV": {"r²SCAN": 2.63, "PBEsol": 2.62, "RPBE": 2.43}}, "along [3-50]": {"carried_in_r²SCAN_by": "Re as an interstitial, or on a site beside an interstitial Mo atom", "activation_energy_eV": {"r²SCAN": 2.9, "PBEsol": 2.9, "RPBE": 2.66}}, "segregation_energy_eV_negative_if_bound": {"r²SCAN": -0.31, "PBEsol": -0.31, "RPBE": -0.31}, "easiest_top_over_the_lowest_state_in_the_perfect_crystal_eV": {"r²SCAN": 2.32, "PBEsol": 2.31, "RPBE": 2.12}, "easiest_direction_less_the_perfect_crystal_eV": {"r²SCAN": -1.94, "PBEsol": -1.69, "RPBE": -1.61}, "agreement": "The methods agree on the sign. In r²SCAN, PBEsol and RPBE the activation energy is lower along the boundary. They span 0.33 eV, or 17% of the largest.", "with_the_segregation_energy_counted": {"about": "That difference plus the segregation energy is the change in the activation energy of the flux of Re, while it's dilute and in equilibrium with the perfect crystal. A strongly bound one soon fills its sites, and then gains less.", "easiest_direction_less_the_perfect_crystal_eV": {"r²SCAN": -2.25, "PBEsol": -2.01, "RPBE": -1.93}, "agreement": "The methods agree on the sign. In r²SCAN, PBEsol and RPBE that flux has a lower activation energy along the boundary. They span 0.32 eV, or 14% of the largest."}, "log10_rates": {"about": "The common logarithm of (kT/h) exp(−E/kT), per second, with that activation energy as E. The prefactor is assumed, and entropies and correlation are left out, so it may be off by a few powers of ten.", "at_100_C": {"easiest direction": {"r²SCAN": -22.6, "PBEsol": -22.5, "RPBE": -19.9, "spread": 2.7}, "perfect crystal": {"r²SCAN": -48.8, "PBEsol": -45.3, "RPBE": -41.8, "spread": 7.0}}, "at_400_C": {"easiest direction": {"r²SCAN": -6.5, "PBEsol": -6.5, "RPBE": -5.0, "spread": 1.5}, "perfect crystal": {"r²SCAN": -21.1, "PBEsol": -19.1, "RPBE": -17.2, "spread": 3.9}}}}, "structures": {"of": "Re as an interstitial, or on a site beside an interstitial Mo atom, at the boundary, relaxed in r²SCAN", "cell_A": [[9.4523, 0.0, 0.0], [4.7262, 9.186, 0.0], [0.0, 0.0, 26.3686]], "boundary_at_z_A": 13.18, "symbols": "Mo Mo Mo Mo Mo Mo Mo Mo Mo Mo Mo Mo Mo Mo Mo Mo Mo Mo Mo Mo Mo Mo Mo Mo Mo Mo Mo Mo Mo Mo Mo Mo Mo Mo Mo Mo Mo Mo Mo Mo Mo Mo Mo Mo Mo Mo Mo Mo Mo Mo Mo Mo Mo Mo Mo Mo Mo Mo Mo Mo Mo Mo Mo Mo Mo Mo Mo Mo Mo Mo Mo Mo Mo Mo Mo Mo Mo Mo Mo Mo Mo Mo Mo Mo Mo Mo Mo Mo Mo Mo Mo Mo Mo Mo Mo Mo Mo Mo Mo Mo Mo Mo Mo Mo Mo Mo Mo Mo Mo Mo Mo Mo Mo Mo Mo Mo Mo Mo Mo Mo Mo Mo Mo Mo Mo Mo Mo Mo Mo Mo Mo Mo Mo Mo Mo Mo Mo Mo Mo Mo Mo Mo Mo Mo Re", "lowest_form_A": [[0.13, 4.9, 0.52], [1.66, 7.1, 0.65], [2.12, 0.15, 1.61], [0.5, 2.29, 1.95], [-0.29, 6.89, 24.42], [1.33, 4.75, 24.76], [2.45, 2.51, 25.72], [0.92, 0.31, 25.84], [3.28, 4.9, 0.52], [4.81, 7.1, 0.65], [5.27, 0.15, 1.61], [3.65, 2.29, 1.95], [2.86, 6.89, 24.42], [4.48, 4.75, 24.76], [5.6, 2.51, 25.72], [4.07, 0.31, 25.84], [6.44, 4.9, 0.52], [7.96, 7.1, 0.65], [8.42, 0.15, 1.61], [6.8, 2.29, 1.95], [6.01, 6.89, 24.42], [7.63, 4.75, 24.76], [8.75, 2.51, 25.72], [7.22, 0.31, 25.84], [1.88, 4.44, 2.56], [0.31, 6.64, 3.02], [-1.18, 8.76, 3.63], [1.96, 1.78, 4.16], [0.36, 3.92, 4.68], [1.92, 6.08, 5.2], [0.36, 8.23, 5.76], [0.34, 1.22, 6.28], [1.9, 3.38, 6.84], [0.33, 5.54, 7.37], [-1.23, 7.69, 7.86], [1.89, 0.69, 8.41], [0.3, 2.83, 8.97], [1.86, 5.0, 9.53], [0.36, 7.14, 10.12], [0.38, 0.17, 10.53], [1.78, 2.3, 11.2], [0.15, 4.42, 11.57], [-1.64, 6.72, 11.91], [0.56, 8.9, 12.61], [1.54, 4.22, 13.72], [-0.06, 2.11, 13.87], [-0.44, 9.05, 14.84], [1.36, 6.9, 15.47], [-0.24, 4.72, 15.84], [1.3, 2.55, 16.28], [2.8, 0.43, 16.87], [-0.34, 7.43, 17.44], [1.27, 5.25, 17.97], [-0.32, 3.11, 18.47], [1.24, 0.96, 19.01], [1.24, 7.99, 19.55], [-0.34, 5.82, 20.09], [1.23, 3.64, 20.62], [2.79, 1.5, 21.16], [-0.36, 8.52, 21.7], [1.24, 6.37, 22.22], [-0.34, 4.17, 22.74], [1.14, 2.05, 23.35], [1.13, 9.03, 23.8], [5.03, 4.44, 2.56], [3.46, 6.64, 3.02], [1.97, 8.76, 3.63], [5.11, 1.77, 4.16], [3.5, 3.92, 4.68], [5.07, 6.07, 5.2], [3.5, 8.23, 5.76], [3.5, 1.22, 6.28], [5.06, 3.37, 6.84], [3.47, 5.53, 7.36], [1.91, 7.68, 7.92], [5.07, 0.66, 8.44], [3.45, 2.81, 8.98], [5.0, 4.98, 9.5], [3.52, 7.12, 10.11], [3.53, 0.14, 10.47], [4.93, 2.24, 11.24], [3.34, 4.38, 11.58], [2.58, 6.66, 12.69], [3.78, 9.0, 12.66], [4.64, 4.3, 13.71], [3.08, 2.07, 14.0], [2.71, 9.08, 14.84], [4.35, 6.9, 15.18], [2.92, 4.73, 15.82], [4.47, 2.57, 16.28], [5.96, 0.46, 16.89], [2.86, 7.44, 17.47], [4.43, 5.27, 17.93], [2.84, 3.11, 18.46], [4.39, 0.96, 19.01], [4.4, 7.98, 19.54], [2.82, 5.81, 20.1], [4.38, 3.65, 20.61], [5.94, 1.5, 21.16], [2.79, 8.52, 21.7], [4.39, 6.37, 22.21], [2.81, 4.16, 22.75], [4.3, 2.05, 23.35], [4.28, 9.03, 23.8], [8.18, 4.44, 2.56], [6.61, 6.64, 3.02], [5.12, 8.76, 3.63], [8.26, 1.77, 4.16], [6.66, 3.91, 4.67], [8.22, 6.08, 5.2], [6.65, 8.23, 5.74], [6.65, 1.21, 6.28], [8.21, 3.37, 6.83], [6.62, 5.52, 7.33], [5.03, 7.7, 7.86], [8.2, 0.67, 8.45], [6.6, 2.8, 8.98], [8.15, 4.99, 9.48], [6.56, 7.17, 9.9], [6.7, 0.12, 10.57], [8.09, 2.31, 11.21], [6.43, 4.37, 11.58], [5.23, 6.68, 12.46], [6.94, 9.09, 12.58], [7.8, 4.28, 13.71], [6.23, 2.08, 13.91], [5.84, 9.03, 14.79], [7.5, 6.9, 15.19], [6.06, 4.75, 15.78], [7.61, 2.57, 16.26], [9.12, 0.45, 16.86], [5.97, 7.42, 17.4], [7.57, 5.28, 17.92], [5.99, 3.12, 18.46], [7.55, 0.97, 19.01], [7.53, 7.98, 19.54], [5.97, 5.82, 20.09], [7.53, 3.65, 20.61], [9.1, 1.49, 21.17], [5.94, 8.52, 21.69], [7.54, 6.37, 22.22], [5.96, 4.17, 22.74], [7.44, 2.05, 23.35], [7.43, 9.04, 23.8], [0.1, 6.44, 13.48]], "top_of_the_easiest_route_A": [[0.13, 4.9, 0.52], [1.66, 7.1, 0.65], [2.12, 0.15, 1.61], [0.5, 2.29, 1.95], [-0.29, 6.89, 24.42], [1.33, 4.75, 24.76], [2.45, 2.51, 25.72], [0.92, 0.31, 25.84], [3.28, 4.9, 0.52], [4.81, 7.1, 0.65], [5.27, 0.15, 1.61], [3.65, 2.29, 1.95], [2.86, 6.89, 24.42], [4.48, 4.75, 24.76], [5.6, 2.51, 25.72], [4.07, 0.31, 25.84], [6.44, 4.9, 0.52], [7.96, 7.1, 0.65], [8.42, 0.15, 1.61], [6.8, 2.29, 1.95], [6.01, 6.89, 24.42], [7.63, 4.75, 24.76], [8.75, 2.51, 25.72], [7.22, 0.31, 25.84], [1.87, 4.47, 2.56], [0.3, 6.67, 3.02], [-1.18, 8.8, 3.64], [1.95, 1.82, 4.15], [0.34, 3.97, 4.67], [1.9, 6.14, 5.19], [0.33, 8.3, 5.75], [0.33, 1.3, 6.29], [1.88, 3.46, 6.83], [0.3, 5.62, 7.35], [-1.27, 7.8, 7.88], [1.87, 0.8, 8.44], [0.27, 2.95, 8.99], [1.83, 5.11, 9.51], [0.3, 7.27, 10.01], [0.31, 0.3, 10.56], [1.78, 2.44, 11.21], [0.17, 4.6, 11.65], [0.4, 8.9, 12.66], [1.58, 4.35, 13.74], [-0.01, 2.04, 13.71], [-0.51, 9.15, 14.94], [1.5, 6.82, 15.37], [-0.11, 4.5, 15.87], [1.38, 2.42, 16.25], [2.79, 0.3, 16.96], [-0.29, 7.32, 17.38], [1.32, 5.16, 17.96], [-0.28, 3.0, 18.49], [1.26, 0.86, 19.01], [1.26, 7.89, 19.54], [-0.32, 5.74, 20.08], [1.25, 3.57, 20.62], [2.81, 1.43, 21.17], [-0.35, 8.46, 21.69], [1.25, 6.32, 22.21], [-0.33, 4.13, 22.75], [1.16, 2.01, 23.35], [1.13, 9.01, 23.8], [5.02, 4.46, 2.56], [3.45, 6.67, 3.02], [1.96, 8.8, 3.63], [5.1, 1.82, 4.15], [3.49, 3.97, 4.67], [5.05, 6.14, 5.19], [3.48, 8.3, 5.76], [3.48, 1.3, 6.29], [5.04, 3.46, 6.82], [3.45, 5.62, 7.34], [1.88, 7.8, 7.89], [5.02, 0.78, 8.44], [3.42, 2.94, 8.99], [4.98, 5.09, 9.47], [3.42, 7.27, 10.01], [3.46, 0.29, 10.57], [4.93, 2.41, 11.19], [3.32, 4.62, 11.64], [1.85, 6.78, 12.28], [3.57, 8.93, 12.62], [4.73, 4.21, 13.72], [3.14, 2.02, 13.49], [2.64, 9.14, 14.84], [4.0, 6.74, 14.8], [2.99, 4.47, 15.86], [4.52, 2.4, 16.27], [5.98, 0.33, 16.95], [2.89, 7.32, 17.45], [4.46, 5.17, 17.91], [2.86, 3.0, 18.49], [4.42, 0.86, 19.03], [4.43, 7.88, 19.53], [2.84, 5.73, 20.1], [4.4, 3.58, 20.61], [5.96, 1.43, 21.17], [2.81, 8.46, 21.7], [4.4, 6.32, 22.2], [2.82, 4.13, 22.75], [4.31, 2.02, 23.35], [4.29, 9.01, 23.8], [8.17, 4.47, 2.56], [6.6, 6.67, 3.02], [5.12, 8.8, 3.63], [8.25, 1.82, 4.15], [6.64, 3.97, 4.67], [8.2, 6.14, 5.2], [6.63, 8.31, 5.75], [6.63, 1.3, 6.29], [8.19, 3.45, 6.83], [6.6, 5.62, 7.34], [5.02, 7.8, 7.88], [8.17, 0.79, 8.44], [6.58, 2.94, 8.99], [8.14, 5.08, 9.46], [6.56, 7.28, 9.95], [6.6, 0.29, 10.6], [8.09, 2.42, 11.19], [6.46, 4.59, 11.61], [4.97, 6.77, 12.05], [6.72, 8.95, 12.61], [7.88, 4.19, 13.72], [6.29, 2.06, 13.59], [5.81, 9.07, 14.87], [8.81, 6.64, 14.35], [6.12, 4.54, 15.86], [7.66, 2.45, 16.29], [9.1, 0.32, 16.89], [5.99, 7.27, 17.25], [7.62, 5.19, 17.9], [6.02, 3.01, 18.49], [7.58, 0.87, 19.03], [7.56, 7.88, 19.53], [5.99, 5.74, 20.06], [7.55, 3.59, 20.61], [9.11, 1.43, 21.17], [5.96, 8.46, 21.68], [7.55, 6.32, 22.21], [5.97, 4.13, 22.74], [7.46, 2.02, 23.35], [7.44, 9.01, 23.8], [-3.08, 6.54, 14.2], [-1.36, 6.74, 11.93]]}, "notes_on_the_results": {"doubts": ["For Re as an interstitial, or on a site beside an interstitial Mo atom, at the boundary: its highest hop along [001] moves 4 atoms at once, by 7.3 Å in all, in a cell only 9.5 Å wide, so its barrier may depend on that width.", "For Re as an interstitial, or on a site beside an interstitial Mo atom, at the boundary: its highest hop along [3-50] moves 4 atoms at once, by 7.3 Å in all, in a cell only 9.5 Å wide, so its barrier may depend on that width."]}, "run_times": ["search for forms and paths on the learned potential PET-MAD, 26 runs (127 to 145 atoms): 2 to 3,025 s each on 8 vCPUs (AMD EPYC, AMD EPYC 9755, Intel Xeon).", "search for forms and paths on the learned potential PET-MAD, 3 runs (143 to 145 atoms): 28 to 5,155 s each on 16 vCPUs (AMD EPYC, AMD EPYC 9755).", "force constants on the learned potential PET-MAD, from which DFT's optimiser starts, 29 runs (143 to 145 atoms): 41 to 247 s each on 8 vCPUs (AMD EPYC, AMD EPYC 9755, Intel Xeon).", "r²SCAN relaxations of forms, paths and saddles in the DFT code, 36 runs (143 to 145 atoms): 11 to 343 s each on one H100.", "r²SCAN single point, with a search for lower electronic states, in the DFT code, 22 runs (127 to 145 atoms): 36 to 64 s each on one H100.", "PBEsol stresses of the perfect crystal, for its lattice, in the DFT code (1 atoms): 5 s on 16 vCPUs (AMD EPYC).", "PBEsol single point, with a search for lower electronic states, in the DFT code, 15 runs (127 to 145 atoms): 22 to 38 s each on one H100.", "RPBE stresses of the perfect crystal, for its lattice, in the DFT code (1 atoms): 4 s on 16 vCPUs (AMD EPYC).", "RPBE single point, with a search for lower electronic states, in the DFT code, 15 runs (127 to 145 atoms): 18 to 30 s each on one H100.", "r²SCAN single point, with a search for lower electronic states, in the DFT code (144 atoms): 51 s on one H200.", "r²SCAN relaxations of forms, paths and saddles in the DFT code, 4 runs (127 to 128 atoms): 385 to 921 s each on 8 vCPUs (AMD EPYC 9755).", "r²SCAN single point, with a search for lower electronic states, in the DFT code (128 atoms): 265 s on 16 vCPUs (AMD EPYC).", "PBEsol single point, with a search for lower electronic states, in the DFT code (128 atoms): 200 s on 16 vCPUs (AMD EPYC).", "RPBE single point, with a search for lower electronic states, in the DFT code (128 atoms): 136 s on 16 vCPUs (AMD EPYC)."]}